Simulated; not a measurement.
{"formula": "Bi2InO4F", "space_group": "C2/m", "property": "infrared spectrum", "method": {"name": "r²SCAN, from the harmonic vibrations at Γ and the Born charges", "program": "dft", "known_error": "In our tests of r²SCAN on 200 measured infrared and Raman lines of 41 crystals, half of the frequencies were within 1.6% and nine in ten within 7%, soft ones worst, but no intensity was compared with a measurement."}, "notes": ["By symmetry, the optical modes are 6Ag + 3Bg, seen in Raman spectra alone; and 4Au + 8Bu, seen in infrared spectra alone.", "Only a few kinds of bond are examined in naming a mode's motion, so it may also stretch others.", "The lines are at their harmonic, transverse frequencies. Stability away from Γ wasn't calculated. Intensities are areas, averaged over directions and for a mole of the formula as it's written. A relative one has the largest as 100, and is null where symmetry forbids the line. Brackets give the direction of the field that is absorbed. Only the main shares of the kinetic energy are given.", "The values leave out spin–orbit coupling.", "The remaining notes are on the crystal's structure and ground state.", "With spin–orbit coupling a gap in r²SCAN is usually too narrow, so it needn't be nearer the real one than the gap without."], "structure": {"cell": {"a": 10.642, "b": 3.423, "c": 6.812, "beta": 114.89}, "sites": [["Bi", "4i", 0.1958, 0, 0.7023], ["In", "2a", 0, 0, 0], ["O", "4i", 0.1746, 0, 0.3223], ["O", "4i", 0.377, 0, 0.034], ["F", "2d", 0, 0.5, 0.5]], "relaxed_in": "r²SCAN", "starting_structure": "a calculated one, made by putting other elements into a structure from the Materials Project or the Crystallography Open Database and relaxing it with the learned potential PET-OMat"}, "values": {"infrared_active_lines": 12, "strongest_line_cm-1": 291, "its_intensity_km_per_mol": 1563, "total_intensity_km_per_mol": 6836, "highest_polar_longitudinal_frequency_cm-1": 542, "lines": [{"frequency_cm-1": 56, "symmetry": "Bg", "relative_intensity": null, "raman_active": true, "kinetic_energy": "Bi 98%"}, {"frequency_cm-1": 78, "symmetry": "Bu (⊥ b)", "relative_intensity": 25, "raman_active": false, "kinetic_energy": "In 48%, Bi 24%, O 20%"}, {"frequency_cm-1": 90, "symmetry": "Au (∥ b)", "relative_intensity": 9, "raman_active": false, "kinetic_energy": "In 62%, Bi 28%"}, {"frequency_cm-1": 112, "symmetry": "Ag", "relative_intensity": null, "raman_active": true, "kinetic_energy": "Bi 94%"}, {"frequency_cm-1": 126, "symmetry": "Bu (⊥ b)", "relative_intensity": 25, "raman_active": false, "kinetic_energy": "F 86%"}, {"frequency_cm-1": 133, "symmetry": "Ag", "relative_intensity": null, "raman_active": true, "kinetic_energy": "Bi 98%"}, {"frequency_cm-1": 165, "symmetry": "Au (∥ b)", "relative_intensity": 57, "raman_active": false, "kinetic_energy": "F 85%"}, {"frequency_cm-1": 187, "symmetry": "Bu (⊥ b)", "relative_intensity": 62, "raman_active": false, "kinetic_energy": "F 76%"}, {"frequency_cm-1": 209, "symmetry": "Bu (⊥ b)", "relative_intensity": 0, "raman_active": false, "kinetic_energy": "In 67%, Bi 23%"}, {"frequency_cm-1": 266, "symmetry": "Bu (⊥ b)", "relative_intensity": 70, "raman_active": false, "kinetic_energy": "O 70%, In 25%", "motion": "stretches In–O"}, {"frequency_cm-1": 291, "symmetry": "Au (∥ b)", "relative_intensity": 100, "raman_active": false, "kinetic_energy": "O 78%", "motion": "stretches In–O"}, {"frequency_cm-1": 316, "symmetry": "Bg", "relative_intensity": null, "raman_active": true, "kinetic_energy": "O 99%", "motion": "stretches In–O"}, {"frequency_cm-1": 328, "symmetry": "Bu (⊥ b)", "relative_intensity": 60, "raman_active": false, "kinetic_energy": "O 81%", "motion": "stretches Bi–O and In–O"}, {"frequency_cm-1": 330, "symmetry": "Ag", "relative_intensity": null, "raman_active": true, "kinetic_energy": "O 96%"}, {"frequency_cm-1": 390, "symmetry": "Bg", "relative_intensity": null, "raman_active": true, "kinetic_energy": "O 99%", "motion": "stretches Bi–O"}, {"frequency_cm-1": 395, "symmetry": "Ag", "relative_intensity": null, "raman_active": true, "kinetic_energy": "O 96%", "motion": "stretches Bi–O"}, {"frequency_cm-1": 398, "symmetry": "Au (∥ b)", "relative_intensity": 2, "raman_active": false, "kinetic_energy": "O 95%", "motion": "stretches Bi–O and In–O"}, {"frequency_cm-1": 415, "symmetry": "Ag", "relative_intensity": null, "raman_active": true, "kinetic_energy": "O 100%", "motion": "stretches Bi–O"}, {"frequency_cm-1": 436, "symmetry": "Bu (⊥ b)", "relative_intensity": 21, "raman_active": false, "kinetic_energy": "O 94%", "motion": "stretches Bi–O and In–O"}, {"frequency_cm-1": 482, "symmetry": "Bu (⊥ b)", "relative_intensity": 5, "raman_active": false, "kinetic_energy": "O 90%", "motion": "stretches Bi–O"}, {"frequency_cm-1": 516, "symmetry": "Ag", "relative_intensity": null, "raman_active": true, "kinetic_energy": "O 99%", "motion": "stretches In–O"}]}, "ground_state": {"method": "r²SCAN", "program": "dft", "energy_above_hull_meV_per_atom": 51, "magnetic_order": "none"}, "notes_on_the_results": {"notes": ["The Born charges, as means over directions and each element's atoms, are 4.53 for Bi, 3.51 for In, −2.65 for O and −1.97 for F. A line's dipole needn't follow from the mean Born charges, since their principal values run from 2.54 to 4.31 for In, from −3.12 to −2.03 for O and from −2.84 to −0.81 for F.", "The remaining notes are on the crystal's structure and ground state.", "Without spin–orbit coupling, a wide gap in r²SCAN of an oxide of Bi is typically within about 10% of the measured edge of absorption."]}, "run_times": {"this_property": ["r²SCAN DFPT Γ-point phonons, permittivity and Born charges with their ground state (8 atoms, 144 k-points, further k-points of its own for the field's response): 41 s on 16 vCPUs (Intel Xeon)."]}}